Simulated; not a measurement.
{"material": "YPd₃ on N-terminated diamond(110)", "family": "contacts to diamond", "design": {"semiconductor": "diamond", "face": "(110)", "contact": "YPd3", "termination": "N"}, "name": "YPd₃ on N-terminated diamond(110)", "semiconductor": "diamond", "semiconductor_face": "(110)", "contact": "YPd3", "contact_structure": "relaxed from COD 1522384", "contact_space_group": "Pm-3m", "spin": "none, so any magnetic order is left out", "terminating_element": "N", "segregated_element": null, "method": "Periodic cells of alternating semiconductor and contact, each with two interfaces and its own orientation of the contact, which takes the strain. The learned potential PET-MAD chose each cell's endings and arrangement. Our DFT code then relaxed all but the semiconductor's middle in r²SCAN (PAW, 480 eV). A barrier joins r²SCAN's Fermi level to the bulk's HSE06 band edges through the electrostatic potential in that middle, with spin–orbit coupling in the valence edge. It and the interface energy are means of the cell's two interfaces. The interface energy is against the bulk semiconductor and the strained contact, whose strain energy is the learned potential's, at the chemical potentials given, which are in the middle of any range that is left free, and against the pure element for any added atoms. That with no reservoir has each cell at the potentials that favour it least, of those that the two crystals allow. A relaxation has settled once its forces are under 0.12 eV/Å and the next step promises under 0.03 eV, or once they are under 0.35 eV/Å and two steps have gained under 0.03 eV.", "check_against_measurements": {"summary": "This method failed its comparison with measurements on such contacts. Against published hole barriers of 38 contacts on bare or terminated diamond, it was 0.62 eV off (root mean square), and 0.31 eV too high on average. The difference between two contacts or terminations was 0.66 eV off, which ties with the 0.67 eV of predicting none. Compounds and interface energies are unchecked. That comparison came before terminated faces were made to keep their order, and a rerun of most of those cases was no better. The calculated gap is 5.30 eV, against a measured 5.47 (as quoted by Baumann and Nemanich, Journal of Applied Physics 83, 2072, 1998). So these values are this method's, and aren't known to be a real contact's.", "properties": {}}, "notes": ["with one cell, the barrier is that of the arrangement found, and another search could give a different one", "every interface is clean and at 0 K; the search lets the outer 3 to 4 Å of each crystal mix, which for a reactive metal can take up most or all of the contact, as that may be only 11 Å thick", "the search is short and can miss the lowest arrangement, and the barriers have no image lowering or band bending", "the k-mesh is shifted to leave out the zone's centre, so states at a band's very edge aren't sampled; a negative barrier means that the Fermi level lies in the band, and its size is rough", "VASP supplied the band edges' small steps from the k-mesh to the true extrema, and the spin–orbit shift", "each face has one terminating atom for each of its outer atoms, and the search favoured arrangements that keep that layer on it under the contact"], "electron_barrier_eV": 2.38, "hole_barrier_eV": 2.91, "hse06_band_gap_eV": 5.3, "interface_energy_J_per_m2": 5.18, "interface_energy_with_no_reservoir_J_per_m2": 5.89, "values_are": "means over the cells", "cells_without_a_result": 0, "barrier_standard_error_eV": 0.17, "barrier_standard_error_is": "from the 0.17 eV by which such a contact's cells usually scatter", "chemical_potentials_against_the_elements_eV": {"C": 0.0, "Y": -1.81, "Pd": -0.6}, "cells": [{"contact_face": "(100)", "contact_strains_percent": [6.5, 0.4], "area_angstrom2": 53.8, "formula": "C156N24Pd28Y12", "electron_barrier_eV": 2.38, "hole_barrier_eV": 2.91, "interface_energy_J_per_m2": 5.18, "k_mesh": [6, 2, 1], "largest_force_eV_per_angstrom": 0.272, "relaxation_settled": true, "thickest_mixed_layer_angstrom": 0.0, "contact_atoms": 40, "contact_atoms_over_3.6_angstrom_from_the_semiconductors": 31, "structure_from_the_learned_potential": {"lattice_angstrom": [[2.518, 3.561, 0.0], [-10.071, 7.121, 0.0], [-2.555, 0.025, 33.474]], "species": ["Pd", "Pd", "Pd", "Pd", "Pd", "Pd", "Pd", "Y", "Y", "Y", "N", "N", "N", "N", "N", "N", "N", "N", "N", "N", "N", "N", "C", "C", "C", "C", "C", "C", "C", "C", "C", "C", "C", "C", "C", "C", "C", "C", "C", "C", "C", "C", "C", "C", "C", "C", "C", "C", "C", "C", "C", "C", "C", "C", "C", "C", "C", "C", "C", "C", "C", "C", "C", "C", "C", "C", "C", "C", "C", "C", "C", "C", "C", "C", "C", "C", "C", "C", "C", "C", "C", "C", "C", "C", "C", "C", "C", "C", "C", "C", "C", "C", "C", "C", "C", "C", "C", "C", "C", "C", "C", "C", "C", "C", "C", "C", "C", "C", "C", "C", "C", "C", "C", "C", "C", "C", "C", "C", "C", "C", "C", "C", "C", "C", "C", "C", "C", "C", "C", "C", "C", "C", "C", "C", "C", "C", "C", "C", "C", "C", "C", "C", "C", "C", "C", "C", "C", "C", "C", "C", "C", "C", "C", "C", "C", "C", "C", "C", "C", "C", "C", "C", "C", "C", "C", "C", "C", "C", "C", "C", "C", "C", "C", "C", "C", "C", "C", "C", "N", "N", "N", "N", "N", "N", "N", "N", "N", "N", "N", "N", "Y", "Y", "Y", "Pd", "Pd", "Pd", "Pd", "Pd", "Pd", "Pd", "Pd", "Pd", "Y", "Pd", "Y", "Pd", "Y", "Pd", "Pd", "Pd", "Pd", "Pd", "Pd", "Pd", "Y", "Pd", "Y", "Pd", "Y", "Pd"], "cartesian_positions_angstrom": [[-1.424, 2.852, -12.041], [-4.771, 5.229, -12.04], [-1.814, 5.865, -12.038], [-8.153, 7.574, -11.958], [1.428, 3.451, -11.948], [-5.125, 8.145, -11.949], [-6.896, 9.345, -10.206], [-3.029, 4.134, -10.067], [-6.407, 6.418, -9.948], [0.139, 1.586, -9.955], [-4.135, 4.737, -8.256], [-2.199, 3.263, -8.237], [-6.031, 8.178, -8.181], [2.238, 3.388, -8.19], [-5.094, 3.711, -8.167], [-1.23, 4.278, -8.164], [-6.317, 4.503, -8.114], [0.005, 3.499, -8.114], [-7.802, 7.074, -8.086], [-8.565, 8.071, -8.092], [1.218, 4.309, -8.078], [-5.011, 7.26, -8.067], [-2.535, 6.251, -7.005], [-1.264, 5.305, -7.01], [-2.458, 2.584, -6.998], [-3.854, 5.402, -7.002], [-7.578, 9.771, -6.938], [-6.268, 8.926, -6.934], [-6.312, 5.412, -6.907], [0.005, 2.594, -6.902], [-5.057, 6.325, -6.869], [-1.246, 1.674, -6.88], [-7.58, 6.294, -6.861], [-8.786, 8.844, -6.862], [-2.531, 3.549, -5.738], [-3.793, 4.462, -5.72], [-1.272, 4.439, -5.704], [-5.042, 3.561, -5.701], [-6.294, 4.484, -5.66], [-0.011, 3.521, -5.649], [-6.296, 8.041, -5.653], [-7.553, 10.652, -5.651], [1.26, 4.404, -5.633], [-5.046, 7.161, -5.626], [-7.546, 7.141, -5.621], [-8.816, 7.989, -5.624], [-2.517, 6.231, -4.425], [-2.53, 2.669, -4.434], [-3.772, 5.343, -4.426], [-1.266, 5.334, -4.429], [-1.27, 1.772, -4.397], [-6.289, 8.913, -4.394], [-6.279, 5.343, -4.397], [-0.009, 2.652, -4.389], [-5.029, 6.235, -4.391], [-7.55, 9.777, -4.392], [1.256, 1.775, -4.389], [-7.538, 6.229, -4.388], [-7.553, 7.121, -3.147], [-6.294, 8.011, -3.147], [-2.518, 7.121, -3.147], [-3.777, 4.451, -3.147], [-5.036, 7.121, -3.147], [-3.777, 8.011, -3.147], [-2.518, 3.561, -3.147], [-1.259, 4.451, -3.147], [-7.553, 10.682, -3.147], [-8.812, 8.011, -3.147], [0.0, 3.561, -3.147], [-1.259, 0.89, -3.147], [-6.294, 8.902, -1.888], [-7.553, 6.231, -1.888], [-3.777, 5.341, -1.888], [-2.518, 6.231, -1.888], [-6.294, 5.341, -1.888], [-5.036, 6.231, -1.888], [-1.259, 5.341, -1.888], [-2.518, 2.67, -1.888], [-8.812, 8.902, -1.888], [-7.553, 9.792, -1.888], [-1.259, 1.78, -1.888], [0.0, 2.67, -1.888], [-7.553, 7.121, -0.629], [-6.294, 8.011, -0.629], [-2.518, 7.121, -0.629], [-3.777, 4.451, -0.629], [-5.036, 7.121, -0.629], [-3.777, 8.011, -0.629], [-2.518, 3.561, -0.629], [-1.259, 4.451, -0.629], [-7.553, 10.682, -0.629], [-8.812, 8.011, -0.629], [0.0, 3.561, -0.629], [1.259, 4.451, -0.629], [-6.294, 8.902, 0.629], [-7.553, 6.231, 0.629], [-3.777, 5.341, 0.629], [-2.518, 6.231, 0.629], [-6.294, 5.341, 0.629], [-5.036, 6.231, 0.629], [-1.259, 5.341, 0.629], [-2.518, 2.67, 0.629], [-8.812, 8.902, 0.629], [-7.553, 9.792, 0.629], [-1.259, 1.78, 0.629], [0.0, 2.67, 0.629], [-7.553, 7.121, 1.888], [-6.294, 8.011, 1.888], [-2.518, 7.121, 1.888], [-3.777, 4.451, 1.888], [-5.036, 7.121, 1.888], [-3.777, 8.011, 1.888], [-2.518, 3.561, 1.888], [-1.259, 4.451, 1.888], [-7.553, 10.682, 1.888], [-8.812, 8.011, 1.888], [0.0, 3.561, 1.888], [1.259, 4.451, 1.888], [-6.294, 8.902, 3.147], [-7.553, 6.231, 3.147], [-3.777, 5.341, 3.147], [-2.518, 6.231, 3.147], [-6.294, 5.341, 3.147], [-5.036, 6.231, 3.147], [-1.259, 5.341, 3.147], [-2.518, 2.67, 3.147], [-8.812, 8.902, 3.147], [-7.553, 9.792, 3.147], [-1.259, 1.78, 3.147], [0.0, 2.67, 3.147], [0.004, 0.009, 4.385], [-8.809, 8.015, 4.385], [-6.291, 8.004, 4.391], [-7.55, 7.118, 4.388], [-5.032, 7.11, 4.409], [-1.261, 0.895, 4.398], [-0.004, 3.568, 4.414], [-3.773, 8.0, 4.411], [-5.028, 3.559, 4.42], [-1.261, 4.458, 4.419], [-2.517, 3.564, 4.422], [-3.77, 4.451, 4.428], [-7.548, 9.799, 5.619], [-6.295, 8.906, 5.62], [1.264, 1.793, 5.625], [-7.551, 6.224, 5.631], [-6.303, 5.322, 5.67], [-1.256, 1.787, 5.661], [0.003, 2.675, 5.665], [-5.043, 6.211, 5.678], [-2.517, 2.676, 5.692], [-3.774, 5.334, 5.704], [-1.255, 5.341, 5.697], [-2.516, 6.23, 5.697], [-8.796, 8.024, 6.856], [-7.562, 7.127, 6.857], [-10.054, 7.134, 6.858], [-6.304, 8.016, 6.866], [-1.228, 0.901, 6.903], [-5.068, 7.109, 6.923], [-3.807, 8.003, 6.96], [0.029, 3.569, 6.948], [-1.24, 4.45, 6.972], [-5.052, 3.558, 6.976], [-2.502, 3.554, 6.987], [-3.789, 4.454, 6.999], [-7.512, 9.803, 8.089], [-6.327, 8.906, 8.099], [-7.599, 6.256, 8.102], [-8.763, 8.909, 8.104], [-1.169, 1.754, 8.178], [0.104, 2.671, 8.21], [-6.406, 5.349, 8.22], [-5.122, 6.256, 8.218], [-2.511, 6.241, 8.256], [-2.432, 2.648, 8.262], [-1.249, 5.303, 8.257], [-3.845, 5.367, 8.285], [-8.762, 8.019, 9.285], [-9.931, 7.131, 9.287], [-7.614, 7.149, 9.294], [-6.433, 8.043, 9.322], [-1.086, 0.812, 9.349], [-5.205, 7.216, 9.389], [-4.829, 3.492, 9.436], [-4.173, 8.142, 9.472], [-1.432, 4.49, 9.479], [0.387, 3.459, 9.476], [-4.11, 4.542, 9.495], [-2.167, 3.432, 9.509], [0.11, 5.23, 11.342], [-5.64, 4.131, 11.495], [-6.381, 9.87, 11.501], [0.672, 2.305, 11.594], [-2.779, 4.716, 11.884], [-6.044, 7.01, 12.022], [-0.606, 0.526, 13.419], [-0.998, 3.428, 13.501], [-7.845, 8.271, 13.55], [-1.425, 6.417, 13.585], [-4.82, 8.823, 13.676], [-4.36, 5.848, 13.718], [-2.265, 1.659, 15.508], [-2.655, 4.615, 15.553], [-9.063, 6.472, 15.538], [0.623, 2.296, 15.543], [-5.617, 4.056, 15.588], [-6.108, 7.064, 15.569], [-3.939, 2.85, 17.522], [-1.018, 3.443, 17.541], [-0.631, 0.502, 17.548], [-7.785, 8.239, 17.535], [-7.353, 5.272, 17.508], [-4.378, 5.848, 17.508], [-2.297, 1.664, 19.512], [-2.707, 4.649, 19.5], [-9.017, 6.442, 19.506], [0.634, 2.268, 19.57], [-5.641, 4.081, 19.452], [-6.077, 7.043, 19.488]]}, "structure_relaxed_in_r2scan": {"lattice_angstrom": [[2.518, 3.561, 0.0], [-10.071, 7.121, 0.0], [-2.581, 0.046, 33.34]], "species": ["Pd", "Pd", "Pd", "Pd", "Pd", "Pd", "Pd", "Y", "Y", "Y", "N", "N", "N", "N", "N", "N", "N", "N", "N", "N", "N", "N", "C", "C", "C", "C", "C", "C", "C", "C", "C", "C", "C", "C", "C", "C", "C", "C", "C", "C", "C", "C", "C", "C", "C", "C", "C", "C", "C", "C", "C", "C", "C", "C", "C", "C", "C", "C", "C", "C", "C", "C", "C", "C", "C", "C", "C", "C", "C", "C", "C", "C", "C", "C", "C", "C", "C", "C", "C", "C", "C", "C", "C", "C", "C", "C", "C", "C", "C", "C", "C", "C", "C", "C", "C", "C", "C", "C", "C", "C", "C", "C", "C", "C", "C", "C", "C", "C", "C", "C", "C", "C", "C", "C", "C", "C", "C", "C", "C", "C", "C", "C", "C", "C", "C", "C", "C", "C", "C", "C", "C", "C", "C", "C", "C", "C", "C", "C", "C", "C", "C", "C", "C", "C", "C", "C", "C", "C", "C", "C", "C", "C", "C", "C", "C", "C", "C", "C", "C", "C", "C", "C", "C", "C", "C", "C", "C", "C", "C", "C", "C", "C", "C", "C", "C", "C", "C", "C", "N", "N", "N", "N", "N", "N", "N", "N", "N", "N", "N", "N", "Y", "Y", "Y", "Pd", "Pd", "Pd", "Pd", "Pd", "Pd", "Pd", "Pd", "Pd", "Y", "Pd", "Y", "Pd", "Y", "Pd", "Pd", "Pd", "Pd", "Pd", "Pd", "Pd", "Y", "Pd", "Y", "Pd", "Y", "Pd"], "cartesian_positions_angstrom": [[-1.438, 2.825, -12.013], [-4.813, 5.228, -12.018], [-1.853, 5.848, -11.993], [-8.16, 7.566, -11.904], [1.441, 3.414, -11.893], [-5.178, 8.161, -11.9], [-6.905, 9.344, -10.067], [-3.08, 4.08, -10.101], [-6.396, 6.401, -9.955], [0.12, 1.602, -9.955], [-4.101, 4.748, -8.24], [-2.198, 3.265, -8.237], [-6.014, 8.175, -8.195], [2.237, 3.397, -8.196], [-5.058, 3.715, -8.168], [-1.238, 4.294, -8.168], [-6.29, 4.508, -8.112], [-0.003, 3.503, -8.114], [-7.792, 7.071, -8.1], [-8.568, 8.063, -8.1], [1.207, 4.317, -8.084], [-4.983, 7.256, -8.081], [-2.514, 6.264, -7.004], [-1.259, 5.302, -6.999], [-2.463, 2.596, -6.998], [-3.834, 5.415, -6.997], [-7.582, 9.775, -6.943], [-6.264, 8.918, -6.942], [-6.297, 5.411, -6.907], [-0.0, 2.599, -6.91], [-5.043, 6.333, -6.883], [-1.254, 1.676, -6.883], [-7.586, 6.282, -6.874], [-8.779, 8.852, -6.876], [-2.524, 3.547, -5.723], [-3.779, 4.463, -5.723], [-1.268, 4.44, -5.692], [-5.031, 3.565, -5.697], [-6.286, 4.488, -5.657], [-0.008, 3.523, -5.66], [-6.3, 8.037, -5.652], [-7.548, 10.658, -5.654], [1.265, 4.404, -5.635], [-5.042, 7.169, -5.637], [-7.548, 7.139, -5.631], [-8.817, 7.994, -5.633], [-2.517, 6.233, -4.423], [-2.522, 2.669, -4.429], [-3.775, 5.343, -4.429], [-1.262, 5.34, -4.423], [-1.265, 1.768, -4.401], [-6.295, 8.913, -4.396], [-6.284, 5.352, -4.395], [-0.01, 2.66, -4.396], [-5.03, 6.245, -4.402], [-7.555, 9.782, -4.397], [1.252, 1.774, -4.393], [-7.547, 6.236, -4.392], [-7.553, 7.121, -3.147], [-6.294, 8.011, -3.147], [-2.518, 7.121, -3.147], [-3.777, 4.451, -3.147], [-5.036, 7.121, -3.147], [-3.777, 8.011, -3.147], [-2.518, 3.561, -3.147], [-1.259, 4.451, -3.147], [-7.553, 10.682, -3.147], [-8.812, 8.011, -3.147], [0.0, 3.561, -3.147], [-1.259, 0.89, -3.147], [-6.294, 8.902, -1.888], [-7.553, 6.231, -1.888], [-3.777, 5.341, -1.888], [-2.518, 6.231, -1.888], [-6.294, 5.341, -1.888], [-5.036, 6.231, -1.888], [-1.259, 5.341, -1.888], [-2.518, 2.67, -1.888], [-8.812, 8.902, -1.888], [-7.553, 9.792, -1.888], [-1.259, 1.78, -1.888], [0.0, 2.67, -1.888], [-7.553, 7.121, -0.629], [-6.294, 8.011, -0.629], [-2.518, 7.121, -0.629], [-3.777, 4.451, -0.629], [-5.036, 7.121, -0.629], [-3.777, 8.011, -0.629], [-2.518, 3.561, -0.629], [-1.259, 4.451, -0.629], [-7.553, 10.682, -0.629], [-8.812, 8.011, -0.629], [0.0, 3.561, -0.629], [1.259, 4.451, -0.629], [-6.294, 8.902, 0.629], [-7.553, 6.231, 0.629], [-3.777, 5.341, 0.629], [-2.518, 6.231, 0.629], [-6.294, 5.341, 0.629], [-5.036, 6.231, 0.629], [-1.259, 5.341, 0.629], [-2.518, 2.67, 0.629], [-8.812, 8.902, 0.629], [-7.553, 9.792, 0.629], [-1.259, 1.78, 0.629], [0.0, 2.67, 0.629], [-7.553, 7.121, 1.888], [-6.294, 8.011, 1.888], [-2.518, 7.121, 1.888], [-3.777, 4.451, 1.888], [-5.036, 7.121, 1.888], [-3.777, 8.011, 1.888], [-2.518, 3.561, 1.888], [-1.259, 4.451, 1.888], [-7.553, 10.682, 1.888], [-8.812, 8.011, 1.888], [0.0, 3.561, 1.888], [1.259, 4.451, 1.888], [-6.294, 8.902, 3.147], [-7.553, 6.231, 3.147], [-3.777, 5.341, 3.147], [-2.518, 6.231, 3.147], [-6.294, 5.341, 3.147], [-5.036, 6.231, 3.147], [-1.259, 5.341, 3.147], [-2.518, 2.67, 3.147], [-8.812, 8.902, 3.147], [-7.553, 9.792, 3.147], [-1.259, 1.78, 3.147], [0.0, 2.67, 3.147], [-0.003, 0.006, 4.382], [-8.814, 8.013, 4.38], [-6.291, 8.004, 4.384], [-7.552, 7.119, 4.384], [-5.029, 7.113, 4.408], [-1.266, 0.896, 4.401], [-0.009, 3.568, 4.41], [-3.772, 8.006, 4.414], [-5.032, 3.557, 4.432], [-1.27, 4.452, 4.426], [-2.528, 3.558, 4.43], [-3.776, 4.453, 4.436], [-7.555, 9.791, 5.611], [-6.299, 8.904, 5.612], [1.254, 1.786, 5.619], [-7.553, 6.226, 5.624], [-6.293, 5.34, 5.669], [-1.262, 1.782, 5.665], [-0.004, 2.675, 5.663], [-5.034, 6.231, 5.681], [-2.533, 2.662, 5.708], [-3.768, 5.351, 5.722], [-1.271, 5.331, 5.709], [-2.515, 6.244, 5.723], [-8.802, 8.013, 6.839], [-7.565, 7.128, 6.846], [-10.062, 7.116, 6.846], [-6.307, 8.022, 6.854], [-1.234, 0.873, 6.894], [-5.065, 7.137, 6.92], [-3.795, 8.027, 6.952], [0.013, 3.545, 6.952], [-1.269, 4.409, 6.987], [-5.028, 3.603, 7.007], [-2.523, 3.523, 7.007], [-3.775, 4.486, 7.031], [-7.52, 9.794, 8.08], [-6.33, 8.905, 8.09], [-7.591, 6.263, 8.094], [-8.778, 8.887, 8.087], [-1.182, 1.701, 8.167], [0.086, 2.648, 8.218], [-6.386, 5.372, 8.213], [-5.109, 6.308, 8.213], [-2.442, 6.308, 8.289], [-2.462, 2.541, 8.272], [-1.332, 5.243, 8.266], [-3.829, 5.464, 8.346], [-8.764, 8.0, 9.254], [-9.911, 7.104, 9.281], [-7.606, 7.158, 9.281], [-6.441, 8.067, 9.322], [-1.098, 0.765, 9.341], [-5.188, 7.261, 9.38], [-4.474, 3.475, 9.525], [-4.153, 8.178, 9.443], [-1.742, 4.45, 9.53], [0.386, 3.414, 9.482], [-4.104, 4.759, 9.58], [-2.184, 3.207, 9.511], [0.016, 5.142, 11.22], [-5.684, 4.149, 11.397], [-6.469, 9.863, 11.503], [0.602, 2.304, 11.535], [-2.851, 4.814, 11.613], [-6.098, 7.01, 12.011], [-0.688, 0.543, 13.36], [-1.145, 3.469, 13.398], [-7.937, 8.279, 13.478], [-1.463, 6.439, 13.466], [-4.863, 8.818, 13.619], [-4.338, 5.81, 13.607], [-2.345, 1.675, 15.437], [-2.707, 4.624, 15.484], [-9.123, 6.475, 15.463], [0.538, 2.32, 15.428], [-5.651, 4.054, 15.512], [-6.136, 7.052, 15.422], [-3.99, 2.858, 17.462], [-1.079, 3.453, 17.47], [-0.687, 0.51, 17.443], [-7.825, 8.235, 17.42], [-7.401, 5.275, 17.411], [-4.437, 5.861, 17.442], [-2.333, 1.66, 19.397], [-2.754, 4.648, 19.479], [-9.079, 6.457, 19.367], [0.592, 2.275, 19.494], [-5.699, 4.089, 19.332], [-6.144, 7.058, 19.453]]}}], "notes_on_the_results": {"notes": ["the search could add or remove atoms at the chemical potentials given, as if from a reservoir, and the interface energy includes what that gained; had the two crystals been their only source, with pure elements left over, the same cells would give 5.89 J/m², or less if those elements reacted in turn"]}, "run_times": ["structure search with the learned potential PET-MAD, 2 runs (102 to 220 atoms): 493 to 1,714 s each on 16 vCPUs (AMD EPYC, Intel Xeon).", "r²SCAN relaxation in our DFT code (220 atoms): 1,036 s on 16 vCPUs (Intel Xeon).", "r²SCAN single point in our DFT code (220 atoms): 529 s on 16 vCPUs (Intel Xeon)."]}